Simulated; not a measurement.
{"formula": "K2TlNpS4", "space_group": "P2/m", "property": "electric field gradients and quadrupole couplings", "method": {"name": "r²SCAN+rVV10", "program": "dft", "known_error": "In our tests on 74 crystals, none a known magnet or with a U, 83 quadrupole couplings lay typically 10% from the measured ones, but small ones can be far off, and in four salts with nearly degenerate d orbitals Fe's Mössbauer splittings were mostly 1.6 to 3 times too large."}, "notes": ["The gradients are for atoms at rest. Vzz is the tensor's principal value of largest size. A coupling is the size of eQVzz/h, for the isotope's tabulated quadrupole moment Q (Stone, IAEA, INDC(NDS)-0833, 2021). A site's number counts its element's sites in the structure's order.", "Spin–orbit coupling is left out, which can move the gradients at and beside Tl and Np. In our tests it moved some heavy elements' by next to nothing, and Bi's in Bi₂Se₃ by over half.", "We haven't compared a gradient at Tl with measurement, so the known error doesn't cover it.", "The gradients are those of the magnetic state, whose order, uneven filling of the orbitals or slight distortion can give a site a gradient or an asymmetry that the structure's symmetry forbids. Where it makes a site's atoms differ, the largest is given. An NQR line leaves out the hyperfine field of that order, which would split it.", "The remaining notes are on the crystal's structure and ground state.", "A partly filled 5f shell has several states in r²SCAN, and a calculation can end in one that is up to 0.1 eV per atom above the lowest, with another gap and another ranking of the magnetic orders.", "The ground state's moments on neptunium are the spins alone, without the orbital moments that spin–orbit coupling brings. The real moments on neptunium, and their order, may be quite different, or they may vanish.", "r²SCAN puts the filled 5f levels of neptunium too high and the empty ones too low, so the real gap may be much wider than r²SCAN's.", "r²SCAN+rVV10 can choose the wrong magnetic order, or give one to a crystal that really has none."], "caution": "Some of these results are doubtful; see the notes after them.", "values": {"sites": {"K1": {"Vzz_1e21_V_per_m2": -1.54, "asymmetry": 0.38, "Vzz_axis": "at 39° to its shortest bond (to S)", "isotope": "39K", "quadrupole_coupling_size_MHz": 2.25, "highest_NQR_line_MHz": 1.15}, "K2": {"Vzz_1e21_V_per_m2": -2.12, "asymmetry": 0.44, "Vzz_axis": "at 37° to its shortest bond (to S)", "isotope": "39K", "quadrupole_coupling_size_MHz": 3.09, "highest_NQR_line_MHz": 1.59}, "Tl": {"Vzz_1e21_V_per_m2": -5.95, "asymmetry": 0.45}, "Np": {"Vzz_1e21_V_per_m2": null}, "S1": {"Vzz_1e21_V_per_m2": -3.4, "asymmetry": 0.78, "isotope": "33S", "quadrupole_coupling_size_MHz": 5.7, "highest_NQR_line_MHz": 3.13}, "S2": {"Vzz_1e21_V_per_m2": -1.53, "asymmetry": 0.9, "isotope": "33S", "quadrupole_coupling_size_MHz": 2.56, "highest_NQR_line_MHz": 1.44}}}, "structure": {"cell": {"a": 7.484, "b": 4.121, "c": 7.486, "beta": 108.42}, "sites": [["K", "1a", 0, 0, 0], ["K", "1f", 0, 0.5, 0.5], ["Tl", "1e", 0.5, 0.5, 0], ["Np", "1g", 0.5, 0, 0.5], ["S", "2m", 0.2967, 0, 0.7168], ["S", "2n", 0.2945, 0.5, 0.2904]], "relaxed_in": "r²SCAN+rVV10", "starting_structure": "a calculated one from the Alexandria database"}, "ground_state": {"method": "r²SCAN+rVV10", "program": "dft", "energy_above_hull_meV_per_atom": 76, "magnetic_order": "antiferromagnetic"}, "notes_on_the_results": {"notes": ["In 10²¹ V/m², Vzz comes out as +20.9 (asymmetry 0.42) at Np. That isn't given as a value, since the f shell may be partly filled, and this calculation can't be relied on for which of its orbitals are filled.", "Where the asymmetry is near 1, Vzz's sign and axis say little."]}, "run_times": {"this_property": ["r²SCAN+rVV10 single point with electric field gradients (16 atoms, 100 k-points, spin-polarised): 21 s on 16 vCPUs (AMD EPYC)."]}}